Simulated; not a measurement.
{"formula": "Hf4Rh7Sn6", "space_group": "Im-3m", "property": "Mössbauer parameters", "of": {"nucleus": "119Sn"}, "method": {"name": "r²SCAN", "program": "dft", "known_error": "In our tests its isomer shifts missed 27 measured ones by 0.12 mm/s on average, and its splittings were typically a quarter off, and too large for tin(II)."}, "notes": ["The parameters are for atoms at rest. Velocities are for the γ ray of 23.87 keV. The splitting has the sign of eQVzz, for the excited level's tabulated quadrupole moment Q of −132 mb (Stone, IAEA, INDC(NDS)-0833, 2021).", "The isomer shift is against CaSnO₃ or SnO₂, from the density at the nucleus by a straight line that is fitted to the measured shifts of 27 sites. How well it ranks similar crystals hasn't been tested.", "Spin–orbit coupling is left out, which can move the gradients at and beside Hf and Sn. In our tests it moved some heavy elements' by next to nothing, and Bi's in Bi₂Se₃ by over half."], "structure": {"cell": {"a": 8.504}, "sites": [["Hf", "8c", 0.25, 0.25, 0.25], ["Rh", "2a", 0, 0, 0], ["Rh", "12d", 0.25, 0, 0.5], ["Sn", "12e", 0.3114, 0, 0]], "relaxed_in": "r²SCAN", "starting_structure": "a guess, made by putting other elements into a known structure and scaling its cell"}, "values": {"sites": {"Sn": {"isomer_shift_mm_per_s": 1.51, "quadrupole_splitting_mm_per_s": -0.29, "Vzz_1e21_V_per_m2": 3.51, "asymmetry": 0, "Vzz_axis": "along ⟨100⟩ (towards a neighbouring Rh)"}}}, "ground_state": {"method": "r²SCAN", "program": "dft", "energy_above_hull_meV_per_atom": 142, "magnetic_order": "none"}, "notes_on_the_results": {"notes": ["By Löwdin's projections, Sn's valence shell holds 1.29 s and 2.93 p electrons, of which the p orbital along the axis of Vzz holds 0.91 electrons, and the two across it 1.01 each on average. These counts move charge from anions to cations, so they compare only between sites with like neighbours, and to about 0.03 electron. In our tests an imbalance of under 0.2 electron followed the gradient poorly. In a few test crystals an s electron was worth about +3.6 mm/s of shift, and a p electron −0.4."]}, "run_times": {"this_property": ["r²SCAN single point with electric field gradients (17 atoms, 9×9×9 k-mesh): 13 s on 16 vCPUs (Intel Xeon).", "r²SCAN single point with electric field gradients (17 atoms, 7×7×7 k-mesh): 40 s on 4 vCPUs (Intel Xeon).", "r²SCAN single point (17 atoms, 7×7×7 k-mesh): 62 s on 4 vCPUs (Intel Xeon).", "Together these used 10 vCPU-minutes."]}}